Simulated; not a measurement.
{"series": "Ions by the loss of X from Zn(tBu)X, in the gas", "what_changes": "the ligand X", "about": "These values are gathered from the members' own records, and the series may have further members that aren't given here. A pair of members is compared in the methods that have both. The methods disagree on it if two put it in opposite orders, each by more than any stated margin, and it's otherwise too close to tell if one is within that margin. Signs are counted likewise. A percentage is null where the mean size is within the margin. Agreement between methods doesn't show that they're right.", "quantities": [{"quantity": "the threshold at 0 K of dissociative attachment, with the electron on what is lost, in eV", "methods_and_checks": ["A threshold is the least energy that an electron has to bring for the parts at rest, with no barrier or resonance calculated, and a negative one means that the step gives out energy. Single points in PySCF, in a triple-zeta basis with diffuse functions (quadruple zeta for CCSD(T)), on ωB97X-D3(BJ) structures, with a shared spin–orbit shift and, unless the value is vertical, zero-point energy. A member may never have been made. Each ion has the lowest form that any start reached. Other isomers weren't searched for, and may lie lower. Thresholds of attachment aren't checked against measurements."], "members": [{"member": "e⁻ + ZnH(tBu) → Zn(tBu) + H⁻ (X = H)", "ωB97M-V": 2.45, "PBE0-D3(BJ)": 2.43, "r²SCAN-D4": 2.39, "B2GP-PLYP-D3(BJ)": 2.57, "CCSD(T)": 2.49}, {"member": "e⁻ + ZnMe(tBu) → Zn(tBu) + CH3⁻ (X = Me)", "ωB97M-V": 2.94, "PBE0-D3(BJ)": 2.91, "r²SCAN-D4": 2.84, "B2GP-PLYP-D3(BJ)": 2.92, "CCSD(T)": 2.98}, {"member": "e⁻ + ZnEt(tBu) → Zn(tBu) + C2H5⁻ (X = Et)", "ωB97M-V": 2.94, "PBE0-D3(BJ)": 2.92, "r²SCAN-D4": 2.85, "B2GP-PLYP-D3(BJ)": 2.95}, {"member": "e⁻ + Zn(tBu)2 → Zn(tBu) + tBu⁻ (X = tBu, tert-butyl)", "ωB97M-V": 2.52, "PBE0-D3(BJ)": 2.42, "r²SCAN-D4": 2.31, "B2GP-PLYP-D3(BJ)": 2.5}], "agreement": {"margin": 0.05, "all methods": {"on_each_member's_sign": {"agree": 4, "disagree": 0}, "on_each_pair's_order": {"agree": 4, "disagree": 1, "too_close_to_tell": 1}}, "PBE0-D3(BJ) against ωB97M-V": {"on_each_member's_sign": {"agree": 4, "disagree": 0}, "on_each_pair's_order": {"agree": 4, "disagree": 0, "too_close_to_tell": 2}, "mean_difference": -0.0425, "mean_absolute_difference_as_percent_of_the_mean_size": 1.6, "mean_absolute_difference_in_changes_between_members_as_percent_of_their_mean_size": 13.2}, "r²SCAN-D4 against ωB97M-V": {"on_each_member's_sign": {"agree": 4, "disagree": 0}, "on_each_pair's_order": {"agree": 4, "disagree": 1, "too_close_to_tell": 1}, "mean_difference": -0.115, "mean_absolute_difference_as_percent_of_the_mean_size": 4.2, "mean_absolute_difference_in_changes_between_members_as_percent_of_their_mean_size": 24.3}, "B2GP-PLYP-D3(BJ) against ωB97M-V": {"on_each_member's_sign": {"agree": 4, "disagree": 0}, "on_each_pair's_order": {"agree": 4, "disagree": 1, "too_close_to_tell": 1}, "mean_difference": 0.0225, "mean_absolute_difference_as_percent_of_the_mean_size": 1.6, "mean_absolute_difference_in_changes_between_members_as_percent_of_their_mean_size": 23.8}, "CCSD(T) against ωB97M-V": {"on_each_member's_sign": {"agree": 2, "disagree": 0}, "on_each_pair's_order": {"agree": 1, "disagree": 0}, "mean_difference": 0.04, "mean_absolute_difference_as_percent_of_the_mean_size": 1.5, "mean_absolute_difference_in_changes_between_members_as_percent_of_their_mean_size": 0.0}}}, {"quantity": "the threshold at 0 K of dissociative ionisation, in eV", "methods_and_checks": ["A threshold is the least energy that an electron has to bring for the parts at rest, with no barrier or resonance calculated, and a negative one means that the step gives out energy. Single points in PySCF, in a triple-zeta basis with diffuse functions (quadruple zeta for CCSD(T)), on ωB97X-D3(BJ) structures, with a shared spin–orbit shift and, unless the value is vertical, zero-point energy. A member may never have been made. Each ion has the lowest form that any start reached. Other isomers weren't searched for, and may lie lower. The check that follows covers only the members that are marked as within it. On 16 measured thresholds of dissociative ionisation (of halomethanes, three hydrides and three carbonyls), ωB97M-V is off by a mean of 0.25 eV (2.1%), which passes the limit of 3% that was set beforehand, as do its trends."], "members": [{"member": "e⁻ + ZnH(tBu) → Zn(tBu)⁺ + H + 2 e⁻ (X = H)", "ωB97M-V": 9.81, "PBE0-D3(BJ)": 9.58, "r²SCAN-D4": 9.71, "B2GP-PLYP-D3(BJ)": 9.6, "CCSD(T)": 9.82}, {"member": "e⁻ + ZnMe(tBu) → Zn(tBu)⁺ + CH3 + 2 e⁻ (X = Me)", "ωB97M-V": 9.59, "PBE0-D3(BJ)": 9.4, "r²SCAN-D4": 9.35, "B2GP-PLYP-D3(BJ)": 9.4, "CCSD(T)": 9.64}, {"member": "e⁻ + ZnEt(tBu) → Zn(tBu)⁺ + C2H5 + 2 e⁻ (X = Et)", "ωB97M-V": 9.29, "PBE0-D3(BJ)": 9.1, "r²SCAN-D4": 9.06, "B2GP-PLYP-D3(BJ)": 9.14}, {"member": "e⁻ + Zn(tBu)2 → Zn(tBu)⁺ + tBu + 2 e⁻ (X = tBu, tert-butyl)", "ωB97M-V": 8.98, "PBE0-D3(BJ)": 8.75, "r²SCAN-D4": 8.72, "B2GP-PLYP-D3(BJ)": 8.89}], "agreement": {"margin": 0.05, "all methods": {"on_each_member's_sign": {"agree": 4, "disagree": 0}, "on_each_pair's_order": {"agree": 6, "disagree": 0}}, "PBE0-D3(BJ) against ωB97M-V": {"on_each_member's_sign": {"agree": 4, "disagree": 0}, "on_each_pair's_order": {"agree": 6, "disagree": 0}, "mean_difference": -0.21, "mean_absolute_difference_as_percent_of_the_mean_size": 2.2, "mean_absolute_difference_in_changes_between_members_as_percent_of_their_mean_size": 5.7}, "r²SCAN-D4 against ωB97M-V": {"on_each_member's_sign": {"agree": 4, "disagree": 0}, "on_each_pair's_order": {"agree": 6, "disagree": 0}, "mean_difference": -0.207, "mean_absolute_difference_as_percent_of_the_mean_size": 2.2, "mean_absolute_difference_in_changes_between_members_as_percent_of_their_mean_size": 17.6}, "B2GP-PLYP-D3(BJ) against ωB97M-V": {"on_each_member's_sign": {"agree": 4, "disagree": 0}, "on_each_pair's_order": {"agree": 6, "disagree": 0}, "mean_difference": -0.16, "mean_absolute_difference_as_percent_of_the_mean_size": 1.7, "mean_absolute_difference_in_changes_between_members_as_percent_of_their_mean_size": 14.3}, "CCSD(T) against ωB97M-V": {"on_each_member's_sign": {"agree": 2, "disagree": 0}, "on_each_pair's_order": {"agree": 1, "disagree": 0}, "mean_difference": 0.03, "mean_absolute_difference_as_percent_of_the_mean_size": 0.3, "mean_absolute_difference_in_changes_between_members_as_percent_of_their_mean_size": 18.2}}}, {"quantity": "the threshold at 0 K of dissociative attachment, with the electron on what remains, in eV", "methods_and_checks": ["A threshold is the least energy that an electron has to bring for the parts at rest, with no barrier or resonance calculated, and a negative one means that the step gives out energy. Single points in PySCF, in a triple-zeta basis with diffuse functions (quadruple zeta for CCSD(T)), on ωB97X-D3(BJ) structures, with a shared spin–orbit shift and, unless the value is vertical, zero-point energy. A member may never have been made. Each ion has the lowest form that any start reached. Other isomers weren't searched for, and may lie lower. Thresholds of attachment aren't checked against measurements."], "members": [{"member": "e⁻ + ZnH(tBu) → Zn(tBu)⁻ + H (X = H)", "ωB97M-V": 2.33, "PBE0-D3(BJ)": 2.21, "r²SCAN-D4": 2.29, "B2GP-PLYP-D3(BJ)": 2.24, "CCSD(T)": 2.3}, {"member": "e⁻ + ZnMe(tBu) → Zn(tBu)⁻ + CH3 (X = Me)", "ωB97M-V": 2.11, "PBE0-D3(BJ)": 2.03, "r²SCAN-D4": 1.93, "B2GP-PLYP-D3(BJ)": 2.04, "CCSD(T)": 2.12}, {"member": "e⁻ + ZnEt(tBu) → Zn(tBu)⁻ + C2H5 (X = Et)", "ωB97M-V": 1.81, "PBE0-D3(BJ)": 1.72, "r²SCAN-D4": 1.63, "B2GP-PLYP-D3(BJ)": 1.78}, {"member": "e⁻ + Zn(tBu)2 → Zn(tBu)⁻ + tBu (X = tBu, tert-butyl)", "ωB97M-V": 1.5, "PBE0-D3(BJ)": 1.37, "r²SCAN-D4": 1.3, "B2GP-PLYP-D3(BJ)": 1.53}], "agreement": {"margin": 0.05, "all methods": {"on_each_member's_sign": {"agree": 4, "disagree": 0}, "on_each_pair's_order": {"agree": 6, "disagree": 0}}, "PBE0-D3(BJ) against ωB97M-V": {"on_each_member's_sign": {"agree": 4, "disagree": 0}, "on_each_pair's_order": {"agree": 6, "disagree": 0}, "mean_difference": -0.105, "mean_absolute_difference_as_percent_of_the_mean_size": 5.4, "mean_absolute_difference_in_changes_between_members_as_percent_of_their_mean_size": 6.5}, "r²SCAN-D4 against ωB97M-V": {"on_each_member's_sign": {"agree": 4, "disagree": 0}, "on_each_pair's_order": {"agree": 6, "disagree": 0}, "mean_difference": -0.15, "mean_absolute_difference_as_percent_of_the_mean_size": 7.7, "mean_absolute_difference_in_changes_between_members_as_percent_of_their_mean_size": 17.2}, "B2GP-PLYP-D3(BJ) against ωB97M-V": {"on_each_member's_sign": {"agree": 4, "disagree": 0}, "on_each_pair's_order": {"agree": 6, "disagree": 0}, "mean_difference": -0.04, "mean_absolute_difference_as_percent_of_the_mean_size": 2.8, "mean_absolute_difference_in_changes_between_members_as_percent_of_their_mean_size": 14.3}, "CCSD(T) against ωB97M-V": {"on_each_member's_sign": {"agree": 2, "disagree": 0}, "on_each_pair's_order": {"agree": 1, "disagree": 0}, "mean_difference": -0.01, "mean_absolute_difference_as_percent_of_the_mean_size": 0.9, "mean_absolute_difference_in_changes_between_members_as_percent_of_their_mean_size": 18.2}}}]}